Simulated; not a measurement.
{"formula": "UO2At", "space_group": "Cmcm", "property": "refractive index and optical absorption", "method": {"name": "r²SCAN+rVV10 by independent particles, moved to HSE06's gap, without excitons, local fields, phonons or spin–orbit coupling", "program": "dft", "known_error": "We have no test on magnets, and in our tests on 54 other crystals with direct gaps over 1.2 eV, it missed the refractive index measured below the gap by 3% on average."}, "notes": ["Spin–orbit coupling, which is left out, splits a partly filled f shell, and may change the gap and this spectrum markedly.", "The onsets share the error of HSE06's gap. We have no test on such magnets, and in our tests on four magnetic dioxides of actinides HSE06 missed the measured gap by 0.3 eV on average.", "The remaining notes are on the crystal's structure and ground state.", "Nearly all the compounds of At from which the hull is built are copies of like elements' compounds, so a missing competing phase is likelier than usual.", "Spin–orbit coupling, left out unless a result names it, is strong in At. In our r²SCAN tests it raised four astatides' formation energies by 0.2 eV per At atom, lowered KAtF₄'s by as much, and narrowed the astatides' gaps by up to 0.9 eV.", "A partly filled 5f shell has several states in r²SCAN, and a calculation can end in one that is up to 0.1 eV per atom above the lowest, with another gap and another ranking of the magnetic orders.", "The ground state's moments on uranium are the spins alone, without the orbital moments that spin–orbit coupling brings. The real moments on uranium, and their order, may be quite different, or they may vanish.", "r²SCAN puts the filled 5f levels of uranium too high and the empty ones too low, so the real gap may be much wider than r²SCAN's, as it was by 1.5 to 2 eV in our tests of three dioxides.", "The ground state's two gaps alone don't show whether spin–orbit coupling has inverted the bands.", "r²SCAN+rVV10 can choose the wrong magnetic order, or give one to a crystal that really has none."], "caution": "Some of these results are doubtful; see the notes after them.", "structure": {"cell": {"a": 4.13, "b": 22.363, "c": 4.102}, "sites": [["U", "4c", 0, 0.0679, 0.25], ["O", "4c", 0, 0.5684, 0.25], ["O", "4c", 0, 0.967, 0.25], ["At", "4c", 0, 0.8186, 0.25]], "relaxed_in": "r²SCAN+rVV10", "starting_structure": "a guess, made by putting other elements into another crystal's structure, with its cell estimated from like compounds, by learned potentials and a fit to DFT's volumes"}, "values": {"refractive_index_at_long_wavelengths": 2.58, "electronic_permittivity": 6.66, "refractive_index_at_589_nm": 3.14, "refractive_index_at_589_nm_by_polarisation": {"along a": 2.4, "along b": 3.3, "along c": 3.63}, "birefringence_at_long_wavelengths": 0.496, "birefringence_at_589_nm": 1.243, "abbe_number": null, "onset_of_direct_absorption_at_1_per_μm_eV": 1.74, "onset_above_band_gap_eV": 0.54, "onset_of_direct_absorption_at_10_per_μm_eV": 1.95, "direct_absorption_at_589_nm_per_μm": 17, "efficiency_of_an_ideal_solar_cell_0.5_μm_thick_by_direct_absorption_percent": 20.0}, "ground_state": {"method": "r²SCAN+rVV10", "program": "dft", "energy_above_hull_meV_per_atom": 55, "magnetic_order": "antiferromagnetic"}, "notes_on_the_results": {"notes": ["Every transition is moved up by 0.79 eV, which makes the least direct gap 1.22 eV, as in HSE06. The band gap in HSE06 is 1.20 eV, and without phonons nothing is absorbed between the two.", "The transition across r²SCAN+rVV10's least direct gap is forbidden or nearly so: its Kane energy 2|p|²/m is under 0.01 eV. No transition at that point up to 3.0 eV higher has a mean Kane energy of 1 eV.", "Direct absorption that is under 1 per μm, but can still matter in a thick piece, begins at the least direct gap of 1.22 eV.", "Some polarisation reaches 1 per μm at 1.52 eV, and at 1.77 eV all of them do, a spread of 0.25 eV. By axis, it is first reached at 1.52 eV along a, 1.72 eV along b and 1.75 eV along c. In between, the strongest absorption falls back to 0.56 per μm, at 1.68 eV.", "Up to 8 eV, the mean ε₂, smoothed by 0.1 eV, has peaks of 5.4 at 2.3 eV and 7.8 at 7.5 eV.", "Light of 589 nm lies above the direct gap, so the index there is the real part of a complex one, which we haven't tested and which can change fast with the wavelength. The mean index doesn't rise from 656 nm to 486, where it is 3.31 and 2.54, so it has no Abbe number.", "Sunlight (AM1.5G) offers 40.0 mA/cm² above the band gap of 1.20 eV, of which a film 500 nm thick on a mirror, with no reflection at its front, absorbs 24.4. With only the radiative loss of a perfect absorber with that gap, a film's efficiency would be 20.0%. That is as uncertain as the absorption near the edge.", "The shift exceeds the gap that it corrects, so the strength of the absorption near the edge is uncertain. Where that absorption is strong, the index is uncertain too, even at long wavelengths. In a magnet one shift for all transitions is crude, and those within an ion's own shell, which colour many such crystals, are missing. Its magnetic order, with its orbitals, has less symmetry than the given structure, and so adds to any difference between polarisations. Domains, or warmth, would average that part out. Local fields would lower the index and the absorption most for light polarised perpendicular to its layers. In our tests on four layered semiconductors, that index less the one within the layers was 0.2 to 0.6 too high, so a large birefringence may be half the real one, and a small one many times too small or of the wrong sign. With uranium and At, spin–orbit coupling could lower the edge by anything from almost nothing to about 1.2 eV, and no value from this spectrum is corrected for that. If p, d or f levels of uranium and At form a band edge, spin–orbit coupling mixes them, which can brighten a weak or forbidden transition, though not one that parity forbids, and can shrink the spread between polarisations. r²SCAN+rVV10 misplaces the f levels of uranium, so the transitions from or to them are unreliable.", "The order of its spins splits polarisations that the given structure makes alike, so the spread of the onsets is unsure, and the birefringence may owe something to that order.", "The remaining notes are on the crystal's structure and ground state.", "In its magnetic order, a distortion strains the crystal by up to 0.2% and shifts atoms by up to 0.06 Å, which is averaged out in the structure that is given."]}, "run_times": {"this_property": ["HSE06 single point with band energies, 2 runs (16 atoms, 24 k-points, bands at 7 k-points, spin-polarised): 14 to 23 min each on 16 vCPUs (Intel Xeon).", "PBEsol+U single point, 2 runs (16 atoms, 9 k-points, spin-polarised): 29 s to 4.8 min each on 4 vCPUs (Intel Xeon).", "PBEsol+U search for the lowest filling of the orbitals (16 atoms, 9 k-points, spin-polarised, light settings): 4.8 min on 4 vCPUs (Intel Xeon).", "r²SCAN+rVV10 single point with independent-particle optics, 2 runs (16 atoms, 120 k-points, spin-polarised): 2.0 min (1 k-point for the optics, 69 empty bands) and 51 min (118 empty bands, k·p interpolation between the k-points) on 16 vCPUs (Intel Xeon).", "Together these used 25 vCPU-hours."]}}